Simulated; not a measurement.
{"formula": "K2TaVO6", "space_group": "P4mm", "property": "spin–orbit splittings at the band edges", "method": {"name": "r²SCAN with spin–orbit coupling", "program": "dft", "known_error": "In our tests on 11 semiconductors with no atom heavier than tellurium, r²SCAN's split-off energies were typically 5% under the measured ones (in Carrier and Wei, arXiv:cond-mat/0403409), while its gaps are usually too narrow, and its spin splittings have had only one test against measurement (Sakano et al., arXiv:1205.3005)."}, "notes": ["The bands, and so the gap, were made self-consistent with spin–orbit coupling, with no atom moved."], "caution": "The crystal's structure or ground state is in some doubt; see the notes after the results.", "structure": {"cell": {"a": 5.431, "c": 4.164}, "sites": [["K", "2c", 0.5, 0, 0], ["Ta", "1a", 0, 0, 0.5099], ["V", "1b", 0.5, 0.5, 0.5414], ["O", "1a", 0, 0, 0.9612], ["O", "1b", 0.5, 0.5, 0.9328], ["O", "4d", 0.2577, 0.2577, 0.4702]], "relaxed_in": "r²SCAN", "starting_structure": "a calculated one from the Alexandria database"}, "values": {"r²SCAN_gap_without_the_coupling_eV": 1.03, "r²SCAN_gap_with_the_coupling_eV": 1.03, "valence_top_at": "Z", "conduction_bottom_at": "Γ", "valence_spin_splitting_meV": 0, "valence_spin_splitting_coefficient_α_eV_Å": "under 0.05", "conduction_spin_splitting_meV": 0, "conduction_spin_splitting_coefficient_α_eV_Å": "under 0.05"}, "ground_state": {"method": "r²SCAN", "program": "dft", "energy_above_hull_meV_per_atom": 70, "magnetic_order": "none"}, "notes_on_the_results": {"notes": ["Without the coupling, neither edge is a threefold level that lies clear of the other bands, so no split-off energy is given.", "Spins at the valence edge: the band's two branches lie within 1 meV of each other. Near Z they have no splitting that is linear in k, or one with a coefficient under 0.05 eV Å.", "Spins at the conduction edge: the band's two branches lie within 1 meV of each other. Near Γ they have no splitting that is linear in k, or one with a coefficient under 0.05 eV Å. The fit gives about 0.008, which is too small to be resolved here.", "The remaining notes are on the crystal's structure and ground state.", "The crystal's relaxation moved far from the starting structure.", "At its size, the gap in r²SCAN is typically 20 to 40% too narrow, by our tests, and can be under half the real one."]}, "run_times": {"this_property": ["r²SCAN+SOC single point with band energies (10 atoms, 72 k-points, with a search for the band edges over many further k-points): 7 s on 16 vCPUs (AMD EPYC)."]}}